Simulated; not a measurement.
{"formula": "CuMg2WO6", "space_group": "P2_1/c", "property": "vacancy", "of": {"defect": "O vacancy", "site": ["O", "4e", 0.205, 0.7107, 0.3884], "charge": 0}, "method": {"name": "r²SCAN supercell, relaxed in a fixed cell", "program": "dft", "known_error": "In 25 pure metals the vacancy's energy was 0.3 eV from the measured one on average and up to 1.1 eV off, and O's in twelve oxides 0.8 eV and up to 1.9; no alloy or metallic compound was checked, and of magnetic compounds only two oxides, whose O vacancies were 0.3 and 0.9 eV too high."}, "notes": ["It is in an antiferromagnetic supercell of 80 atoms that repeats every 10.0 Å.", "In the compound the chemical potential of O is at most its element's, and wherever it is lower, the vacancy costs less by as much.", "Only the neutral defect was calculated, though in a crystal with a gap a charged one may cost less.", "An element's sites are numbered in the order in which the structure lists them.", "The values leave out spin–orbit coupling.", "The remaining notes are on the crystal's structure and ground state.", "r²SCAN can choose the wrong magnetic order, or give one to a crystal that really has none."], "caution": "The crystal's structure or ground state is in some doubt; see the notes after the results.", "structure": {"cell": {"a": 4.986, "b": 5.105, "c": 9.578, "beta": 119.97}, "sites": [["Cu", "2a", 0, 0, 0], ["Mg", "4e", 0.2029, 0.0407, 0.7198], ["W", "2d", 0.5, 0, 0.5], ["O", "4e", 0.1464, 0.1923, 0.4634], ["O", "4e", 0.205, 0.7107, 0.3884], ["O", "4e", 0.449, 0.1223, 0.3014]], "relaxed_in": "r²SCAN", "starting_structure": "a calculated one from the Materials Project"}, "values": {"formation_energy_with_its_atom_put_in_its_element_eV": 3.07, "the_same_with_no_atom_moved_eV": 5.18, "element_as": "O₂ molecules", "change_of_net_moment_muB": 0.0}, "ground_state": {"method": "r²SCAN", "program": "dft", "energy_above_hull_meV_per_atom": 90, "magnetic_order": "antiferromagnetic"}, "notes_on_the_results": {"notes": ["Of the sites that DFT relaxed, the cheapest is O2.", "Relaxing moves the nearest atoms: 1 W by 0.37 Å outwards; 2 Mg by 0.22 to 0.35 Å outwards; 1 Cu by 0.03 Å inwards.", "The crystal's gap in r²SCAN is 1.49 eV, and the vacancy leaves 5.0 electrons in it, about 0.3 eV above the valence band, and 2.0 electrons in it, about 0.8 eV above the valence band, and 1.0 electrons in levels about 0.2 eV under the conduction band. Its empty levels lie down to about 0.1 eV under the conduction band, and further filled levels lie up to about 0.2 eV above the valence band. In so small a cell, the vacancy's energy can lie 0.5 eV from a lone one's.", "One O lies 7.1 Å away, about as far as the supercell reaches, yet its bond to one Cu, which is 5.4 Å from the defect, goes from 2.11 to 1.95 Å. So the distortion may be that of the defect and its copies together, and a lone one's may differ. A learned potential (PET-OMat) gave DFT its first guesses, and found no other low minimum by pushing the atoms around this vacancy. From the undistorted crystal, DFT reached the same energy. Also relaxed: O3, 0.27 eV higher (its largest move is O's 0.52 Å, its shortest new contact is Mg–O at 2.30 Å and its highest filled level lies about 1.4 eV above the valence band); O1, 0.79 eV higher (its largest move is Mg's 0.26 Å and its highest filled level lies about 1.4 eV above the valence band).", "The remaining notes are on the crystal's structure and ground state.", "Without a U, the gap in r²SCAN of a compound with moments on an open d shell can be several times too narrow."]}, "run_times": {"this_property": ["The learned potential PET-OMat, relaxations of a supercell with a vacancy (79 atoms, 3 defect positions): 1.7 min on 16 vCPUs (AMD EPYC).", "r²SCAN relaxation in a fixed cell, 8 runs (6 k-points, spin-polarised): from 56 s (80 atoms, 6 steps) to 4.2 min (79 atoms, 13 steps) on 16 vCPUs (Intel Xeon), summing to 22 min.", "r²SCAN single point, 10 runs (spin-polarised): from 33 s (79 atoms, 6 k-points) to 3.7 min (79 atoms, 24 k-points) on 16 vCPUs (Intel Xeon), summing to 12 min.", "r²SCAN single point (40 atoms, 12 k-points, spin-polarised): 74 s on 4 vCPUs (Intel Xeon).", "Together these used 9.8 vCPU-hours.", "Its runs, timed or not, include those on the perfect crystal, but not any shared ones behind its element's energy."]}}